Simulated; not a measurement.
{"formula": "Ca3SiO4Br2", "space_group": "P-1", "property": "Seebeck coefficient against doping and temperature", "of": {"carriers": "holes"}, "method": {"name": "Boltzmann equation at a constant relaxation time, on HSE06's bands with spin–orbit coupling, as our own script fitted them to its levels and r²SCAN's", "program": "The DFT code and BoltzTraP2 26.3.1", "known_error": "In our only tests with gaps over 1 eV in r²SCAN, on three oxides and TiCoSb, whose gaps reach 2.2 eV, it fell short of all 14 measured coefficients, typically by a third."}, "notes": ["BoltzTraP2 interpolated the bands from 349 k-points that symmetry leaves distinct, and misses further points near the edges by about 2 meV.", "Each mass is that of one parabolic band with as many holes and the same conductivity or Seebeck coefficient.", "While one sign of carrier conducts, the coefficient depends on how the relaxation time changes with energy, and not on its length. The second set of values has scattering in proportion to the density of states, which in doped crystals missed measurements by more, nearly always falling short, and sometimes had the wrong sign.", "The highest power factor is sought among the dopings of 10¹⁷ to 10²¹ per cm³ that give the coefficient the carriers' own sign, and leave the Fermi level within 0.5 eV of the gap.", "Doping only moves the Fermi level in the static crystal's bands, which is crude at 10²¹ per cm³. Phonon drag and polarons are left out, and whether the crystal can be so doped or so heated isn't calculated.", "The remaining notes are on the crystal's structure and ground state.", "The gap in r²SCAN is typically 20 to 30% too narrow, by our tests."], "caution": "Some of these results are doubtful; see the notes after them.", "structure": {"cell": {"a": 5.962, "b": 7.598, "c": 8.407, "alpha": 103.02, "beta": 104.9, "gamma": 90.15}, "sites": [["Ca", "2i", 0.1231, 0.26, 0.0298], ["Ca", "2i", 0.3172, 0.9232, 0.7003], ["Ca", "2i", 0.321, 0.4252, 0.6988], ["Si", "2i", 0.3782, 0.746, 0.9876], ["O", "2i", 0.2145, 0.9142, 0.9665], ["O", "2i", 0.2169, 0.566, 0.9684], ["O", "2i", 0.3991, 0.2108, 0.8447], ["O", "2i", 0.4902, 0.7053, 0.8231], ["Br", "2i", 0.2055, 0.6011, 0.3963], ["Br", "2i", 0.2116, 0.0971, 0.3994]], "relaxed_in": "r²SCAN", "starting_structure": "a calculated one from the Materials Cloud three-dimensional crystals database, as copied in the data set Massive Atomic Diversity"}, "values": {"net_doping_per_cm3": [1e+18, 1e+19, 1e+20, 1e+21], "seebeck_coefficient_microvolt_per_K": {"300 K": [614, 416, 223, 29], "600 K": [668, 470, 270, 64], "900 K": [696, 498, 299, 100]}, "seebeck_coefficient_with_scattering_by_density_of_states_microvolt_per_K": {"300 K": [598, 401, 220, 5], "600 K": [659, 460, 261, 31], "900 K": [677, 478, 278, 62]}, "seebeck_coefficient_by_axis_microvolt_per_K": {"best conducting": {"300 K": [616, 418, 223, 31], "600 K": [669, 470, 271, 65], "900 K": [696, 498, 299, 98]}, "second": {"300 K": [605, 408, 218, 14], "600 K": [660, 462, 263, 47], "900 K": [687, 488, 289, 88]}, "third": {"300 K": [614, 418, 237, 73], "600 K": [724, 526, 331, 180], "900 K": [798, 600, 404, 220]}}, "conductivity_over_relaxation_time_1e18_per_ohm_m_s": {"300 K": [0.023, 0.23, 2.3, 24], "600 K": [0.023, 0.23, 2.3, 20], "900 K": [0.02, 0.2, 2.0, 16]}, "conductivity_over_relaxation_time_by_axis_1e18_per_ohm_m_s": {"best conducting": {"300 K": [0.058, 0.58, 5.8, 62], "600 K": [0.059, 0.59, 5.9, 52], "900 K": [0.051, 0.51, 5.0, 40]}, "second": {"300 K": [0.011, 0.11, 1.1, 10], "600 K": [0.01, 0.1, 1.0, 8.2], "900 K": [0.0086, 0.086, 0.84, 6.2]}, "third": {"300 K": [0.00052, 0.0051, 0.05, 0.65], "600 K": [0.00062, 0.0062, 0.064, 0.89], "900 K": [0.00078, 0.0078, 0.08, 0.98]}}, "fermi_level_below_the_valence_band_top_eV": {"300 K": [-0.12, -0.06, 0.01, 0.17], "600 K": [-0.29, -0.17, -0.04, 0.15], "900 K": [-0.48, -0.3, -0.12, 0.12]}, "conductivity_mass_in_electron_masses": {"300 K": [1.2, 1.2, 1.2, 1.2], "600 K": [1.2, 1.2, 1.2, 1.4], "900 K": [1.4, 1.4, 1.4, 1.8]}, "seebeck_mass_in_electron_masses": {"300 K": [2.6, 2.5, 2.5, 0.96], "600 K": [1.9, 1.9, 1.9, 1.1], "900 K": [1.6, 1.6, 1.6, 1.2]}, "highest_power_factor_over_relaxation_time_1e10_W_per_m_K2_s": {"300 K": 13, "600 K": 21, "900 K": 24}, "doping_at_that_power_factor_per_cm3": {"300 K": 2e+20, "600 K": 3e+20, "900 K": 4e+20}, "seebeck_coefficient_at_that_power_factor_microvolt_per_K": {"300 K": 157, "600 K": 182, "900 K": 188}, "gap_of_these_bands_eV": 5.69}, "ground_state": {"method": "r²SCAN", "program": "dft", "energy_above_hull_meV_per_atom": 17, "magnetic_order": "none"}, "notes_on_the_results": {"notes": ["The bands are r²SCAN's, corrected by a fit to HSE06's own levels at 61 k-points. Near the edges the fit misses a point that is left out of it by about 21 meV, on average.", "The bands have a gap of 5.69 eV, against a gap of 5.12 eV in r²SCAN with spin–orbit coupling.", "Within 0.3 eV of their top, the valence bands have maxima at Γ (one valley) and at the zone-boundary point k = (0.5, 0, −0.5) (one valley, 0.27 eV lower). Here k is in the reciprocal axes of the conventional cell. Near the valence band's top the fit misses one of HSE06's own levels by 63 meV, so a valley there may be only the fit's, and the holes' masses and coefficients may be well off. Valleys with a barrier of under 15 meV between them count as one.", "The values without an axis are for grains of all orientations side by side. In so low a symmetry the axes are the conductivity's principal ones, which are found anew at each doping and temperature. It can conduct under 5% as well along the third as it does at best, so the coefficient there is of little use.", "The remaining notes are on the crystal's structure and ground state.", "The crystal lies 17 meV per atom above another structure of this formula, one built by analogy with a form of Ca₃SiO₄Cl₂, in space group P2_1/c."]}, "run_times": {"this_property": ["r²SCAN+SOC single point with band energies, 8 runs (20 atoms, 36 k-points): from 16 s (bands at 7 k-points) to 1.7 min (bands at 64 k-points) on 16 vCPUs, summing to 6.9 min.", "Gaussian-process model of a hybrid's correction to the bands, 5 runs: 1 to 5 s each on 4 vCPUs (Intel Xeon), summing to 16 s.", "HSE06+SOC single point with band energies, 4 runs (20 atoms, 12 k-points, light settings): from 2.0 min to 2.4 min (both of those: bands at 12 k-points) on 16 vCPUs (AMD EPYC), summing to 8.6 min.", "BoltzTraP2, band interpolation and Boltzmann transport (20 atoms, 15 bands, 349 irreducible k-points): 7 s on 4 vCPUs (Intel Xeon).", "BoltzTraP2, band interpolation and search for valleys (20 atoms, 15 bands, 349 irreducible k-points): 4 s on 4 vCPUs (Intel Xeon).", "Together these used 4.2 vCPU-hours."]}}